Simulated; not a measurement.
{"property": "core-level binding energies and their shifts (XPS)", "surface": "amorphous Si₃N₄ with 4.3 NH₂ and 4.3 NH per nm²", "species": "AlCl3 (aluminium trichloride), adsorbed whole. Its Al is bonded to 1 N of the surface. It accepts 2 hydrogen bonds.", "structure_from": "r²SCAN+rVV10 in our DFT code relaxed it, after a search with a learned potential. It's the lowest structure found in which the adsorbate stays whole, and its reactions, which may lead lower, weren't searched for. In that functional it lies at -2.53 eV from the clean slab and the free adsorbate.", "series": ["Core levels after adsorption of the methylaluminium chlorides on amorphous Si₃N₄ with 4.3 NH₂ and 4.3 NH per nm², changing the number of Cl", "Core levels after adsorption of compounds of Al on amorphous Si₃N₄ with 4.3 NH₂ and 4.3 NH per nm², changing the ligands", "Core levels after adsorption of AlCl3 on NHx-ended silicon nitride, changing its form and face"], "slab": "The slab was cut from a glass that learned NEP potentials quenched from the melt, and that r²SCAN+rVV10 relaxed to zero stress. Its lower part is held, and the cut bonds there are capped with H. The learned PET-MAD-S 1.6 annealed both the glass and the slab's top, and r²SCAN+rVV10 then chose among several forms. Here its cell has 31 Si, 46 N, 28 H, Al and 3 Cl in all, on 1.16 nm², which makes 0.86 of the added species per nm². This is one patch of 1.2 nm² of one glass, whose sites differ from each other and from other patches'. Its top has tetrahedra that share an edge, which may be unusually reactive. The clean face is metastable, as a rearranged form of a slab of 105 atoms lies about 2.9 eV lower in r²SCAN+rVV10.", "definition": "A binding energy is the energy that takes one electron out of that atom's core shell, with the other electrons relaxed and the nuclei held, as in the main line of an X-ray photoelectron spectrum (XPS). It counts from the clean face's vacuum level, with the substrate's own lines held where they are on the clean face, as spectra are aligned in practice. A measured spectrum counts from the sample's Fermi level, and so lies several eV lower, so it's the distances between the lines here, the substrate's included, that compare with one. A shift is this line less the other, so that a positive one is a higher binding energy. Its initial-state part is the change in the depth of the shell's Kohn–Sham level without a hole, and its final-state part is the rest, which is negative where the hole is better screened. Satellites, multiplets and vibrations are left out.", "method": "Plane-wave PAW DFT in VASP 6.6.1, in r²SCAN, HSE06 and PBEsol, all on that one structure, with a cutoff of 450 eV, real-space projectors, Gaussian smearing of 0.05 eV, the Γ point, and the Coulomb kernel cut off across the vacuum. The PAW files are Si_GW, N_GW, H, Al_GW and Cl_GW. Each energy is the difference of two self-consistent total energies, with and without the hole (ΔSCF). The hole is spherical and has no spin, and the rest of the core is frozen. The runs have no spin. The electron leaves the slab. Our own classical correction turns the thin slab, with a hole in every cell, into a thick solid with one hole. It treats the hole as a charge in a layered dielectric (after Komsa and Pasquarello, Phys. Rev. Lett. 110, 095505, 2013), whose permittivity is the slab's own answer to a field in r²SCAN. With a hole the bands' fillings are held, with few or no empty bands, so VASP's warnings of too few bands and of their order are expected. The energy is minimised until a step gains under 3 meV, or for at most 16 steps (twice, if those still gain over 30), in PBEsol from the ground state's orbitals, and then in each other functional from the last one's. That aims at the state which grows out of the ground state, though where the hole pulls an empty level down, electrons can drift into it. Charges are Bader's, from critic2, and count the hole's own. They're only a rough guide to a shift, since a hole makes its atom's basin swell, and the border between two atoms of one element moves easily. So a species' gain of Bader electrons overstates what the hole draws from the slab, most of all where its atom is bonded to the surface. A bond here is a distance within about 0.4 Å of the sum of two covalent radii.", "scale": "The calculation gives only differences, so each functional is made to match one measured line of each element, which no shift depends on: Al 2p3/2 at 72.7 eV from the Fermi level in aluminium (as given by Preobrajenski et al., 2021), with HSE06 made to match r²SCAN on AlCl3 gas instead; Cl 2p3/2 at 207.39 eV in HCl gas (as given by Beach, 1985); N 1s at 405.52 eV in NH3 gas (as given by Jana and Herbert, 2023); Si 2p3/2 at 107.1 eV in SiH4 gas (our estimate from the 107.3 eV that Ozaki et al., 2016 give for Si 2p, which we take for the doublet's centre). ", "known_errors": "Our lab check was on OH, water and small molecules on oxides, half of them on TiO₂. r²SCAN missed 14 measured shifts between two lines of one element in one sample by 0.30 eV on average, or 11% of their mean size (HSE06 by 0.31 eV and PBEsol by 0.29 eV), and by 1.1 at most, and had the right sign in 14 of the 14 of 0.2 eV or more. It missed 4 distances between lines of unlike elements by 0.34 eV on average, or 0.16% (HSE06 by 0.26 eV and PBEsol by 0.53 eV), and by 0.5 at most. That met our own marks. It had no case like this one, with such a species on this sort of substrate, so these values' errors may be larger. The scale of Al is set in a metallic crystal, and carries over to other materials less well. On such scales r²SCAN's binding energies of gases were off from measurements by -0.1 to +0.1 eV for Sn, -1.2 to -0.3 eV for Ti, -1.1 to -0.3 eV for Cr, +0.3 to +0.4 eV for Fe and +0.2 to +0.9 eV for Co (at most 0.3%), and no other element was tested. A distance between such a line and another element's has that error too, and shifts between like compounds should be surer. On the molecules by which we chose the PAW files, r²SCAN's shifts differed on average from those of all-electron PySCF, whose whole core relaxes, by 0.15 eV for Al (6%; 6 molecules; 0.09 eV in the final-state part alone), 0.09 eV for Cl (3%; 7 molecules; 0.03 eV in the final-state part alone), 0.04 eV for N (1%; 8 molecules; 0.02 eV in the final-state part alone) and 0.18 eV for Si (7%; 6 molecules; 0.11 eV in the final-state part alone). In tests on a few insulators and semiconductors, a line moved by 0.03 eV on average and 0.16 at most with the holes twice as far apart, at the same coverage (21 holes, in PBEsol); by 0.03 eV on average and 0.10 at most with a thicker slab (9 holes, in PBEsol); by 0.01 eV on average and 0.08 at most with a finer k-mesh (15 holes, in PBEsol); by 0.03 eV on average and 0.13 at most with a cutoff of 600 eV and exact projectors (9 holes, in r²SCAN). Between our thin slabs of one compound, the distance of the substrate's own lines from each other varies by up to about 0.4 eV (0.7 in SrTiO₃). No shift of a surface species from a free molecule was checked against measurements, and such a one also has the error of the face's vacuum level. The lines are for this coverage, and include the field of the species in the other cells. In three PBEsol tests outside metals, a quarter of the coverage moved a line by 0.14 to 0.37 eV, or 14 to 27% of the species' change to the vacuum level. A line also depends on its structure: bonds 0.02 Å shorter moved one molecule's Hf 4f by 0.22 eV.", "substrate": {"about": "Its own lines are of a hole on one atom near the clean slab's middle, which is only 5 Å under its outermost atoms, moved by their initial-state shifts to the mean of that element's atoms there.", "binding_energy_eV": {"Si 2p3/2": {"r²SCAN": 105.23, "HSE06": 105.27, "PBEsol": 105.11}, "N 1s": {"r²SCAN": 401.02, "HSE06": 401.07, "PBEsol": 401.17}}, "standard_deviation_of_those_atoms'_levels_in_r²SCAN_eV": {"Si": 0.29, "N": 0.36}, "electronic_permittivity_in_the_slab's_middle_in_r²SCAN": 4.1, "change_of_the_vacuum_level_from_the_clean_face's_in_r²SCAN_eV": 1.59}, "lines": [{"line": "Al 2p3/2", "atom": "Al1", "which_is": "Al in AlCl3, bonded to 3 Cl, and to N of the surface", "atoms_like_it_with_itself": 1, "bond_lengths_ang": {"Cl": [2.11, 2.14, 2.15], "surface N": [1.91]}, "height_over_the_clean_face's_outermost_heavy_atom_ang": 0.8, "binding_energy_eV": {"r²SCAN": 78.8, "HSE06": 78.75, "PBEsol": 78.56}, "shifts": [{"from": "free AlCl3's Al bonded to 3 Cl", "eV": {"r²SCAN": -3.84, "HSE06": -3.89, "PBEsol": -3.85}, "initial-state_part_in_r²SCAN_eV": -2.59, "final-state_part_in_r²SCAN_eV": -1.25}], "in_r²SCAN": {"bader_charge_without_and_with_the_hole_e": [2.4, 2.6], "species'_gain_of_bader_electrons_with_the_hole": 0.22, "correction_for_the_hole's_images_already_included_eV": 2.71}}, {"line": "Cl 2p3/2", "atom": "Cl2", "which_is": "Cl in AlCl3, bonded to Al", "atoms_like_it_with_itself": 3, "bond_lengths_ang": {"Al": [2.14]}, "height_over_the_clean_face's_outermost_heavy_atom_ang": 1.3, "binding_energy_eV": {"r²SCAN": 203.01, "HSE06": 202.98, "PBEsol": 203.03}, "shifts": [{"from": "free AlCl3's Cl bonded to Al", "eV": {"r²SCAN": -3.42, "HSE06": -3.45, "PBEsol": -3.41}, "initial-state_part_in_r²SCAN_eV": -2.28, "final-state_part_in_r²SCAN_eV": -1.14}], "in_r²SCAN": {"bader_charge_without_and_with_the_hole_e": [-0.82, 0.01], "species'_gain_of_bader_electrons_with_the_hole": 0.1, "range_of_the_like_atoms'_initial-state_shifts_from_this_one_eV": [-0.18, 0.31], "correction_for_the_hole's_images_already_included_eV": 2.77}}, {"line": "N 1s", "atom": "N3", "which_is": "surface N bonded to H and 2 Si, and to Al of the species", "atoms_like_it_with_itself": 1, "bond_lengths_ang": {"H": [1.03], "Si": [1.84, 1.85], "species Al": [1.91]}, "hydrogen_bonds": ["donated to N, 2.40 Å from the H"], "height_over_the_clean_face's_outermost_heavy_atom_ang": -1.0, "binding_energy_eV": {"r²SCAN": 402.45, "HSE06": 402.53, "PBEsol": 402.48}, "shifts": [{"from": "the substrate's own line", "eV": {"r²SCAN": 1.43, "HSE06": 1.46, "PBEsol": 1.32}, "initial-state_part_in_r²SCAN_eV": 1.23, "final-state_part_in_r²SCAN_eV": 0.2}], "in_r²SCAN": {"bader_charge_without_and_with_the_hole_e": [-2.06, -1.66], "correction_for_the_hole's_images_already_included_eV": 2.42}}], "agreement_of_the_functionals": {"shifts_whose_sign_they_agree_on": 3, "shifts_whose_sign_they_disagree_on": 0, "their_mean_span": "0.08 eV, or 3% of the shifts' mean size"}, "clean_face's_top_atoms'_binding_energies_in_r²SCAN_eV": ["N bonded to 2 H and Si, 1.0 Å deep: 402.50", "N bonded to H and 2 Si, 2.2 Å deep: 401.38", "N bonded to 3 Si, 3.2 Å deep: 400.43", "N bonded to 3 Si, 3.0 Å deep: 401.13"], "structure": {"about": "In Å, with z along the outward normal. The atoms with lines are numbered, and the rest of the species and the slab's nearest atoms follow.", "cell_ang": [[10.728, 0.0, 0.0], [0.593, 10.854, 0.0], [0.0, 0.0, 21.0]], "atoms": ["Al1 0.00 0.00 0.00", "Cl2 -1.10 -1.78 0.48", "N3 0.63 -0.38 -1.76", "Cl -1.37 1.66 0.02", "Cl 1.70 0.36 1.20", "H 0.89 -1.37 -1.64", "Si 1.88 0.43 -2.83", "Si -0.40 -0.37 -3.29", "H 0.38 3.31 -0.37", "H -2.97 1.86 -1.85", "N 0.65 0.79 -3.96", "N 0.08 -1.85 -3.97", "H -3.38 -1.06 -0.79", "N 2.74 -0.94 -3.51", "H -1.86 4.30 -1.20", "N 2.62 1.90 -2.31", "N -2.06 -0.06 -3.26", "H 0.67 -4.12 -0.96", "N -3.09 2.30 -2.76", "Si 1.68 -1.88 -4.56", "N 1.19 -3.75 -1.74", "N 1.11 3.85 -0.81", "H 2.13 -3.53 -1.41", "H -2.36 -3.53 -2.34", "N -3.98 -1.25 -1.59"]}, "run_times": ["the ground state of a slab in VASP, in PBEsol and then r²SCAN and then HSE06, with its answer to a field (109 atoms): 646 s on 16 vCPUs (AMD EPYC).", "a core hole of a slab in VASP, in PBEsol and then r²SCAN and then HSE06, 3 runs (109 atoms): 311 to 465 s each on 16 vCPUs (AMD EPYC)."]}